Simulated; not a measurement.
{"material": "amorphous SiO₂/largely crystalline HfO₂ with an oxide layer of 75% Yb and 25% Be", "family": "dipole layers between amorphous silica and largely crystalline hafnia", "design": {"dopant": "Be", "codopant": "Yb", "share": 75}, "added_cations_1e14_per_cm2": {"Be": 1.81, "Yb": 5.44}, "method": "Learned potentials made this structure. NEP89 quenched the two films, and PET-MAD relaxed them, and then, with every mass set to 25 u, melted the middle of the stack at 5000 K, held it at 3200 K for 4.5 ps, cooled it to 1400 K in 9 ps and then to 100 K, and relaxed it. r²SCAN in VASP at 420 eV (PAW, Γ point, dipole correction) then relaxed it for up to 12 steps, towards 0.12 eV/Å. Atoms tagged 0 stayed where the potentials put them, and those tagged 2 moved as one body. A threshold shift is the vacuum step of a blank, which is the same stack with a layer of HfO₂, less this stack's. The learned potential is poor for open 4f shells, so it melted Lu in place of Yb, and only the DFT relaxation tells the two apart. There Yb is trivalent, with its 4f electrons held in the core, so their levels are left out of the gap. Our DFT code has no PAW file of Eu, Gd or Yb with 4f in the core, so VASP calculated these cells. The undoped ones are our DFT code's.", "check_against_measurements": "This method missed its check: for six elements, differences between mean shifts were 0.32 V off, where 0.25 was allowed and predicting no change gives 0.44. That supports a large change's direction, and not its size. The other quantities are unchecked. No measured shift was compared for Be. No measured shift was compared for Yb.", "limits": "There is no silicon channel, gate metal or fixed charge, and the layer was put at the interface by hand. The potentials have no explicit long-range electrostatics. PET-MAD's energies favour large dipoles more than r²SCAN's do, so it probably exaggerates differences between layers. The slab's free faces can set its gap. The melt's height is fixed by an assumed volume for each oxide, which the added thickness mostly repeats.", "note": "This is one small glass. Its step scatters from glass to glass by 0.6 to 1.2 V, depending on the layer, so only the mean of many is a prediction. A state's shares are of its weight inside VASP's PAW spheres, and another division would give other shares.", "zero_of_the_shifts": "The blank only adds HfO₂ to HfO₂, which should shift nothing, yet its vacuum step lies 0.26 ± 0.05 V from that of the stack with no layer, for an unknown cause. So the zero of these shifts is unsure by about that much, and those from the blank were mostly more negative than the measured ones.", "threshold_shift_of_all_cells_V": {"mean": -0.31, "standard_error": 0.082, "cells": 125, "mean_from_the_stack_with_no_layer": -0.051}, "r2SCAN": {"vacuum_step_hafnia_less_silica_eV": 0.92, "slab_gap_eV": 2.938, "highest_filled_state_shares": {"Si": 0.0, "O": 0.95, "Hf": 0.05, "Yb": 0.0, "Be": 0.0}, "lowest_empty_state_shares": {"Si": 0.38, "O": 0.54, "Hf": 0.01, "Yb": 0.05, "Be": 0.01}, "threshold_shift_V": -2.704, "largest_force_left_eV_per_angstrom": 0.092, "dopants": {"Be": {"effective_coordination_number": 3.4, "oxygen_bond_angstrom": 1.574, "share_of_its_oxygens_on_Si": 0.71, "share_of_its_oxygens_on_Hf": 0.14}, "Yb": {"effective_coordination_number": 5.34, "oxygen_bond_angstrom": 2.208, "share_of_its_oxygens_on_Si": 0.44, "share_of_its_oxygens_on_Hf": 0.63}}, "Si_O_Si_bridges": 41, "oxygens_on_one_Si": 14, "O_O_bonds": 0}, "structure_from_the_learned_potentials": {"cell_angstrom": [10.5, 10.5, 29.0], "elements": "Si Si Si O O Si O Si O O O O O Si O Si O Si O O O Si O O Si O O O O O Si Si Si O Si Si O Si O O O O Si O Si O O O O O Si Si O O O Si Si O O O Si O O Si O O O O O O O O O O Hf O Hf Hf Hf O O Hf O O O O O O Hf Hf O Hf Hf O O Hf Hf O O Hf Hf Hf O O O Hf O Hf O Hf Hf O O O O O Hf O O Hf O O O O O O O O O O Hf O O O O O Hf O O Hf O O O Hf Yb O O Be O O Yb O O O O Yb Yb Be Yb Yb O O O", "tags": "0111111110000101010111011111001000110011111001111100000000010000100101112111222211211221122121221212212121112212111211221111212112112221212222211111111111111111111", "positions_angstrom": [[6.223, 4.49, 6.71], [6.02, 4.208, 9.823], [8.492, 2.73, 10.959], [8.528, 10.281, 13.039], [1.504, 7.388, 13.239], [2.091, 5.95, 10.196], [1.278, 4.835, 9.355], [2.397, 6.028, 13.224], [2.731, 5.623, 11.657], [4.187, 0.811, 6.06], [7.568, 8.087, 6.162], [6.368, 3.982, 8.238], [7.666, 4.291, 5.962], [8.158, 6.643, 13.613], [9.73, 7.758, 7.643], [7.242, 9.422, 12.559], [4.166, 2.169, 8.254], [10.148, 10.137, 12.86], [9.373, 4.705, 7.897], [8.962, 2.714, 12.479], [5.397, 7.445, 16.501], [6.959, 6.795, 16.536], [4.89, 8.663, 6.515], [10.333, 9.192, 11.512], [0.48, 7.843, 14.43], [4.921, 8.321, 10.773], [5.943, 5.804, 10.115], [6.866, 9.925, 11.031], [3.679, 10.112, 8.353], [10.27, 10.38, 7.37], [7.442, 0.038, 9.634], [9.988, 9.17, 8.384], [6.169, 7.696, 6.97], [6.127, 0.39, 8.535], [5.383, 7.214, 9.714], [3.9, 2.538, 11.386], [9.416, 6.224, 5.613], [9.2, 7.764, 6.108], [9.764, 3.46, 10.265], [3.453, 6.862, 9.489], [7.208, 6.659, 14.951], [3.705, 6.386, 14.119], [1.039, 8.667, 10.608], [8.571, 9.499, 9.061], [10.389, 3.931, 8.909], [8.19, 5.236, 12.926], [8.228, 1.38, 10.08], [7.155, 3.593, 10.744], [0.966, 7.062, 10.498], [0.558, 0.891, 12.662], [9.216, 4.729, 6.267], [3.746, 9.859, 6.733], [6.428, 7.874, 8.594], [5.076, 3.48, 6.105], [2.205, 9.547, 6.193], [0.645, 10.102, 6.037], [0.906, 2.618, 6.368], [0.977, 9.071, 9.004], [0.717, 1.18, 5.565], [4.627, 3.629, 10.428], [3.995, 2.358, 6.634], [5.842, 6.102, 6.672], [2.51, 2.918, 6.242], [4.596, 0.791, 9.016], [4.224, 1.025, 10.582], [0.59, 2.769, 7.988], [10.373, 3.712, 5.691], [2.527, 9.117, 11.11], [10.183, 8.895, 5.342], [0.204, 9.426, 14.218], [7.581, 7.842, 12.631], [5.913, 9.749, 13.483], [9.715, 4.549, 21.836], [4.366, 1.302, 15.589], [9.864, 4.106, 19.381], [7.966, 7.727, 17.361], [0.966, 0.414, 22.129], [6.215, 8.322, 23.226], [2.711, 3.076, 23.228], [6.215, 9.796, 21.837], [9.873, 8.869, 18.817], [9.951, 0.456, 18.714], [6.214, 1.824, 21.643], [0.375, 2.433, 19.108], [2.295, 5.567, 17.073], [4.463, 1.779, 23.601], [0.965, 1.784, 23.601], [4.064, 0.321, 19.857], [6.916, 1.422, 18.532], [9.714, 3.078, 23.228], [2.716, 9.799, 21.842], [8.095, 7.944, 19.331], [6.212, 3.075, 23.228], [1.055, 7.573, 15.889], [0.965, 7.032, 23.602], [9.718, 8.327, 23.23], [4.506, 9.217, 18.762], [2.715, 1.826, 21.643], [9.651, 3.748, 14.763], [4.464, 0.412, 22.128], [4.462, 5.661, 22.121], [5.377, 2.699, 14.591], [6.218, 7.073, 21.639], [1.085, 0.23, 19.962], [7.96, 1.78, 23.599], [2.24, 0.613, 15.851], [7.197, 3.272, 14.418], [2.404, 1.708, 19.56], [7.966, 7.03, 23.595], [0.964, 5.666, 22.125], [6.3, 4.761, 19.169], [0.961, 4.226, 23.655], [5.459, 2.837, 19.073], [1.509, 2.326, 15.158], [2.92, 3.588, 19.019], [4.463, 4.221, 23.649], [4.299, 3.001, 17.417], [0.919, 5.428, 19.888], [9.721, 1.829, 21.644], [2.715, 8.325, 23.228], [3.333, 9.461, 16.976], [4.652, 5.596, 20.088], [0.731, 10.477, 17.107], [7.983, 5.937, 19.837], [7.963, 4.222, 23.65], [2.867, 1.567, 17.584], [9.717, 9.799, 21.841], [9.9, 4.494, 17.47], [8.088, 0.266, 19.746], [6.214, 4.546, 21.836], [2.853, 5.631, 19.18], [8.626, 1.491, 17.441], [4.466, 7.028, 23.595], [2.713, 7.076, 21.641], [9.725, 7.078, 21.642], [6.191, 8.353, 19.3], [7.963, 5.661, 22.124], [3.033, 7.678, 18.801], [2.712, 4.549, 21.84], [7.964, 0.411, 22.128], [4.467, 9.469, 23.653], [7.963, 9.471, 23.654], [0.967, 9.475, 23.658], [3.951, 5.982, 16.065], [8.215, 3.475, 16.402], [3.186, 9.987, 14.326], [2.392, 2.768, 11.721], [8.453, 3.827, 13.583], [5.816, 10.424, 17.61], [4.226, 4.048, 15.479], [5.015, 9.692, 15.66], [6.213, 2.578, 16.709], [9.607, 7.052, 14.198], [7.914, 3.39, 19.164], [4.702, 2.059, 12.753], [4.032, 10.173, 12.478], [1.285, 8.48, 17.733], [3.475, 8.223, 10.348], [0.854, 4.288, 15.898], [0.689, 2.877, 13.107], [4.665, 5.036, 17.776], [7.062, 5.31, 17.218], [1.574, 4.829, 13.912]]}, "structure_after_r2SCAN": {"cell_angstrom": [10.5, 10.5, 29.0], "elements": "Si Si Si O O Si O Si O O O O O Si O Si O Si O O O Si O O Si O O O O O Si Si Si O Si Si O Si O O O O Si O Si O O O O O Si Si O O O Si Si O O O Si O O Si O O O O O O O O O O Hf O Hf Hf Hf O O Hf O O O O O O Hf Hf O Hf Hf O O Hf Hf O O Hf Hf Hf O O O Hf O Hf O Hf Hf O O O O O Hf O O Hf O O O O O O O O O O Hf O O O O O Hf O O Hf O O O Hf Yb O O Be O O Yb O O O O Yb Yb Be Yb Yb O O O", "tags": "0111111110000101010111011111001000110011111001111100000000010000100101112111222211211221122121221212212121112212111211221111212112112221212222211111111111111111111", "positions_angstrom": [[6.223, 4.49, 6.71], [6.039, 4.18, 9.832], [8.512, 2.684, 10.915], [8.614, 10.071, 13.048], [1.541, 7.202, 13.148], [2.168, 5.859, 10.141], [1.328, 4.778, 9.285], [2.443, 5.849, 13.17], [2.807, 5.522, 11.584], [4.187, 0.811, 6.06], [7.568, 8.087, 6.162], [6.368, 3.982, 8.238], [7.666, 4.291, 5.962], [8.216, 6.549, 13.413], [9.73, 7.758, 7.643], [7.306, 9.294, 12.491], [4.166, 2.169, 8.254], [10.225, 9.998, 12.787], [9.373, 4.705, 7.897], [8.952, 2.543, 12.425], [5.481, 7.13, 16.369], [7.037, 6.47, 16.334], [4.89, 8.663, 6.515], [10.342, 8.979, 11.492], [0.534, 7.742, 14.318], [4.954, 8.281, 10.786], [6.004, 5.775, 10.123], [6.895, 9.956, 11.022], [3.679, 10.112, 8.353], [10.27, 10.38, 7.37], [7.45, 0.045, 9.608], [9.988, 9.17, 8.384], [6.169, 7.696, 6.97], [6.127, 0.39, 8.535], [5.404, 7.167, 9.716], [3.916, 2.477, 11.374], [9.416, 6.224, 5.613], [9.2, 7.764, 6.108], [9.774, 3.485, 10.273], [3.567, 6.805, 9.458], [7.26, 6.451, 14.735], [3.769, 6.169, 14.037], [1.079, 8.585, 10.575], [8.571, 9.499, 9.061], [10.389, 3.931, 8.909], [8.437, 5.138, 12.756], [8.272, 1.387, 9.96], [7.17, 3.536, 10.724], [1.066, 6.991, 10.378], [0.536, 0.776, 12.394], [9.216, 4.729, 6.267], [3.746, 9.859, 6.733], [6.428, 7.874, 8.594], [5.076, 3.48, 6.105], [2.205, 9.547, 6.193], [0.645, 10.102, 6.037], [0.906, 2.618, 6.368], [0.977, 9.071, 9.004], [0.717, 1.18, 5.565], [4.655, 3.58, 10.427], [3.995, 2.358, 6.634], [5.842, 6.102, 6.672], [2.51, 2.918, 6.242], [4.596, 0.791, 9.016], [4.188, 0.985, 10.547], [0.59, 2.769, 7.988], [10.373, 3.712, 5.691], [2.56, 9.044, 11.069], [10.183, 8.895, 5.342], [0.457, 9.38, 14.123], [7.542, 7.694, 12.408], [6.004, 9.623, 13.432], [9.746, 4.073, 21.559], [4.363, 1.056, 15.438], [9.872, 3.688, 19.218], [8.099, 7.318, 17.173], [0.997, -0.062, 21.852], [6.246, 7.846, 22.949], [2.742, 2.6, 22.952], [6.246, 9.32, 21.56], [9.929, 8.493, 18.628], [9.973, 0.073, 18.491], [6.245, 1.348, 21.367], [0.398, 2.028, 18.922], [2.334, 5.322, 16.902], [4.494, 1.303, 23.324], [0.996, 1.308, 23.324], [4.119, -0.133, 19.616], [6.971, 1.043, 18.325], [9.745, 2.602, 22.952], [2.747, 9.323, 21.566], [8.207, 7.505, 19.134], [6.242, 2.599, 22.951], [1.021, 7.342, 15.768], [0.996, 6.556, 23.325], [9.749, 7.851, 22.953], [4.619, 8.79, 18.535], [2.746, 1.35, 21.366], [9.726, 3.551, 14.639], [4.495, -0.064, 21.851], [4.493, 5.185, 21.845], [5.493, 2.47, 14.502], [6.249, 6.597, 21.362], [1.155, -0.203, 19.68], [7.991, 1.304, 23.323], [2.234, 0.274, 15.648], [7.216, 3.278, 14.274], [2.425, 1.304, 19.32], [7.996, 6.553, 23.318], [0.995, 5.19, 21.849], [6.321, 4.349, 18.926], [0.992, 3.75, 23.378], [5.471, 2.43, 18.816], [1.524, 2.018, 14.992], [2.902, 3.202, 18.688], [4.494, 3.744, 23.373], [4.307, 2.583, 17.185], [0.947, 4.99, 19.663], [9.752, 1.352, 21.368], [2.746, 7.849, 22.951], [3.375, 9.099, 16.774], [4.677, 5.123, 19.841], [0.756, 10.123, 16.912], [8.046, 5.47, 19.586], [7.994, 3.746, 23.374], [2.886, 1.141, 17.38], [9.748, 9.323, 21.565], [9.959, 4.108, 17.322], [8.123, -0.111, 19.526], [6.245, 4.07, 21.559], [2.877, 5.233, 18.988], [8.66, 1.09, 17.219], [4.497, 6.551, 23.318], [2.744, 6.6, 21.365], [9.756, 6.602, 21.366], [6.318, 7.95, 19.054], [7.994, 5.185, 21.847], [3.176, 7.266, 18.588], [2.742, 4.072, 21.563], [7.995, -0.065, 21.852], [4.498, 8.993, 23.376], [7.994, 8.995, 23.377], [0.998, 8.998, 23.382], [4.034, 5.682, 15.964], [8.279, 3.154, 16.259], [3.266, 9.744, 14.137], [2.407, 2.729, 11.666], [8.525, 3.743, 13.499], [5.867, 10.07, 17.4], [4.248, 3.757, 15.292], [5.049, 9.44, 15.508], [6.288, 2.216, 16.465], [9.569, 7.218, 13.971], [7.934, 2.983, 18.862], [4.744, 1.913, 12.676], [4.166, 10.061, 12.363], [1.39, 8.175, 17.624], [3.509, 8.141, 10.363], [0.946, 3.977, 15.819], [0.684, 2.718, 13.018], [4.717, 4.627, 17.557], [7.093, 4.958, 16.965], [1.611, 4.638, 13.821]]}, "run_times": ["melt and quench of 2 cells with the learned potential PET-MAD, 64 runs (163 atoms): 3,358 to 9,322 s each on 4 vCPUs (AMD EPYC).", "r²SCAN relaxation in VASP, 128 runs (163 atoms): 1,114 to 22,033 s each on 16 vCPUs (AMD EPYC, Intel Xeon).", "HSE06 single point in VASP, 4 runs (163 atoms): 1,211 to 2,397 s each on 16 vCPUs (AMD EPYC, Intel Xeon)."]}